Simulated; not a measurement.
{"formula": "CsHg2PuCl8", "space_group": "P-1", "property": "refractive index and optical absorption", "method": {"name": "r²SCAN+rVV10 by independent particles, moved to HSE06's gap, without excitons, local fields, phonons or spin–orbit coupling", "program": "dft", "known_error": "We have no test on magnets, and in our tests on 54 other crystals with direct gaps over 1.2 eV, it missed the refractive index measured below the gap by 3% on average."}, "notes": ["Spin–orbit coupling, which is left out, splits a partly filled f shell, and may change the gap and this spectrum markedly.", "The onsets share the error of HSE06's gap. We have no test on such magnets, and in our tests on four magnetic dioxides of actinides HSE06 missed the measured gap by 0.3 eV on average.", "Coordinates of k are in the reciprocal axes of the conventional cell.", "The remaining notes are on the crystal's structure and ground state.", "A partly filled 5f shell has several states in r²SCAN, and a calculation can end in one that is up to 0.1 eV per atom above the lowest, with another gap and another ranking of the magnetic orders.", "r²SCAN puts the filled 5f levels of plutonium too high and the empty ones too low, so the real gap may be much wider than r²SCAN's, as it was by 1.5 to 2 eV in our tests of three dioxides.", "The ground state's two gaps alone don't show whether spin–orbit coupling has inverted the bands.", "With spin–orbit coupling a gap in r²SCAN+rVV10 is usually too narrow, unless the bands are inverted, so it needn't be nearer the real one than the gap without.", "r²SCAN+rVV10 can choose the wrong magnetic order, or give one to a crystal that really has none."], "caution": "Some of these results are doubtful; see the notes after them.", "values": {"refractive_index_at_long_wavelengths": 1.79, "electronic_permittivity": 3.2, "refractive_index_at_589_nm": 1.83, "refractive_index_at_589_nm_by_polarisation": {"at 26° from a": 1.75, "at 35° from b": 1.82, "at 17° from c": 1.91}, "birefringence_at_long_wavelengths": 0.146, "birefringence_at_589_nm": 0.158, "abbe_number": 27, "onset_of_direct_absorption_at_1_per_μm_eV": 3.1, "onset_above_band_gap_eV": 0.27, "onset_of_direct_absorption_at_10_per_μm_eV": 5.41, "direct_absorption_at_589_nm_per_μm": 0, "efficiency_of_an_ideal_solar_cell_0.5_μm_thick_by_direct_absorption_percent": 3.0}, "structure": {"cell": {"a": 6.334, "b": 6.897, "c": 9.064, "alpha": 109.08, "beta": 97.4, "gamma": 96.75}, "sites": [["Cs", "1a", 0, 0, 0], ["Hg", "2i", 0.4671, 0.3023, 0.7761], ["Pu", "1g", 0, 0.5, 0.5], ["Cl", "2i", 0.0935, 0.5657, 0.2329], ["Cl", "2i", 0.2177, 0.8788, 0.6693], ["Cl", "2i", 0.3436, 0.281, 0.5103], ["Cl", "2i", 0.46, 0.7327, 0.9711]], "relaxed_in": "r²SCAN+rVV10", "starting_structure": "a calculated one from the Alexandria database"}, "ground_state": {"method": "r²SCAN+rVV10", "program": "dft", "energy_above_hull_meV_per_atom": 86, "magnetic_order": "ferromagnetic", "kind_of_order_is_decided_in_this_method": false}, "notes_on_the_results": {"notes": ["Every transition is moved up by 1.92 eV, which makes the least direct gap 2.84 eV, as in HSE06. That is also its band gap.", "The transition across r²SCAN+rVV10's least direct gap, at a point near k = (0.11, 0.09, −0.01), is forbidden or nearly so: its Kane energy 2|p|²/m is under 0.01 eV. The first transition at that point whose mean Kane energy is 1 eV or more lies 2.82 eV higher.", "Some polarisation reaches 1 per μm at 3.06 eV, and at 3.46 eV all of them do, a spread of 0.40 eV. The first polarisation lies at 33° from b and the last at 29° from c, 85° apart. In between, the strongest absorption falls back to 0.60 per μm, at 3.28 eV.", "Up to 10 eV, the mean ε₂, smoothed by 0.1 eV, has peaks of 0.35 at 3.7 eV, 2.6 at 6.2 eV and 4.5 at 8.1 eV.", "Sunlight (AM1.5G) offers 2.8 mA/cm² above the band gap of 2.84 eV, of which a film 500 nm thick on a mirror, with no reflection at its front, absorbs 1.3. With only the radiative loss of a perfect absorber with that gap, a film's efficiency would be 3.0%. That is as uncertain as the absorption near the edge.", "The shift exceeds the gap that it corrects, so the strength of the absorption near the edge is uncertain. Where that absorption is strong, the index is uncertain too, even at long wavelengths. In a magnet one shift for all transitions is crude, and those within an ion's own shell, which colour many such crystals, are missing. With Pu, spin–orbit coupling could lower the edge by anything from almost nothing to about 1.2 eV, and no value from this spectrum is corrected for that. If p, d or f levels of Hg and Pu form a band edge, spin–orbit coupling mixes them, which can brighten a weak or forbidden transition, though not one that parity forbids, and can shrink the spread between polarisations. r²SCAN+rVV10 misplaces the f levels of Pu, so the transitions from or to them are unreliable.", "The remaining notes are on the crystal's structure and ground state.", "The ground state's moments on plutonium are the spins alone, without the orbital moments that spin–orbit coupling brings. The real moments on plutonium, and their order, may be quite different, or they may vanish.", "The magnetic order is undecided, since the lowest states are too close to rank with confidence."]}, "run_times": {"this_property": ["HSE06 single point with band energies, 2 runs (12 atoms, 24 k-points, bands at 6 k-points, spin-polarised): 6.4 to 10 min each on 16 vCPUs.", "PBEsol+U single point, 2 runs (12 atoms, 12 k-points, spin-polarised): 20 s to 3.4 min each on 4 vCPUs (Intel Xeon).", "PBEsol+U search for the lowest filling of the orbitals (12 atoms, 12 k-points, spin-polarised, light settings): 3.0 min on 4 vCPUs (Intel Xeon).", "r²SCAN+rVV10 single point with independent-particle optics, 2 runs (12 atoms, 120 k-points, spin-polarised): 4.1 min (1 k-point for the optics, 32 empty bands) and 18 min (77 empty bands, k·p interpolation between the k-points) on 16 vCPUs (Intel Xeon).", "Together these used 11 vCPU-hours."]}}